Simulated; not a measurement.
{"formula": "K4BaBr6", "space_group": "Cmcm", "property": "infrared spectrum", "method": {"name": "r²SCAN+rVV10, from the harmonic vibrations at Γ and the Born charges, with the response to a field in r²SCAN", "program": "dft", "known_error": "In our tests of r²SCAN on 200 measured infrared and Raman lines of 41 crystals, half of the frequencies were within 1.6% and nine in ten within 7%, soft ones worst, but no intensity was compared with a measurement."}, "notes": ["By symmetry, the optical modes are 10Ag + 6B1g + 4B2g + 10B3g, seen in Raman spectra alone; 11B1u + 11B2u + 6B3u, seen in infrared spectra alone; and 5Au, seen in neither.", "The lines are at their harmonic, transverse frequencies. Stability away from Γ wasn't calculated. Only some are described one by one, mostly the strongest. Intensities are areas, averaged over directions and for a mole of the formula as it's written. A relative one has the largest as 100. Brackets give the direction of the field that is absorbed. Only the main shares of the kinetic energy are given. A line with no motion named may still stretch bonds.", "The remaining notes are on the crystal's structure and ground state.", "The gap of a halide in r²SCAN+rVV10 is typically 25 to 35% too narrow, by our tests."], "caution": "Some of these results are doubtful; see the notes after them.", "structure": {"cell": {"a": 4.545, "b": 15.218, "c": 22.602}, "sites": [["K", "8f", 0, 0.0876, 0.1299], ["K", "8f", 0, 0.3577, 0.0388], ["Ba", "4c", 0, 0.8373, 0.25], ["Br", "4a", 0, 0, 0], ["Br", "4c", 0, 0.1906, 0.25], ["Br", "8f", 0, 0.2683, 0.5956], ["Br", "8f", 0, 0.4416, 0.1682]], "relaxed_in": "r²SCAN+rVV10", "starting_structure": "a calculated one from the Alexandria database"}, "values": {"infrared_active_lines": 28, "strongest_line_cm-1": 128, "its_intensity_km_per_mol": 139, "total_intensity_km_per_mol": 808, "highest_polar_longitudinal_frequency_cm-1": 174, "lines": [{"frequency_cm-1": 8, "symmetry": "B1u (∥ c)", "relative_intensity": 11, "raman_active": false, "kinetic_energy": "Br 68%, K 18%"}, {"frequency_cm-1": 107, "symmetry": "B3u (∥ a)", "relative_intensity": 37, "raman_active": false, "kinetic_energy": "Br 47%, Ba 42%", "motion": "stretches Ba–Br"}, {"frequency_cm-1": 114, "symmetry": "B3u (∥ a)", "relative_intensity": 69, "raman_active": false, "kinetic_energy": "K 63%, Br 29%", "motion": "stretches K–Br"}, {"frequency_cm-1": 121, "symmetry": "B2u (∥ b)", "relative_intensity": 78, "raman_active": false, "kinetic_energy": "Br 48%, Ba 35%, K 17%", "motion": "stretches Ba–Br"}, {"frequency_cm-1": 127, "symmetry": "B1u (∥ c)", "relative_intensity": 33, "raman_active": false, "kinetic_energy": "K 79%, Br 21%", "motion": "stretches K–Br"}, {"frequency_cm-1": 128, "symmetry": "B2u (∥ b)", "relative_intensity": 54, "raman_active": false, "kinetic_energy": "K 58%, Br 36%", "motion": "stretches K–Br"}, {"frequency_cm-1": 128, "symmetry": "B3u (∥ a)", "relative_intensity": 100, "raman_active": false, "kinetic_energy": "K 67%, Br 33%", "motion": "stretches K–Br"}, {"frequency_cm-1": 145, "symmetry": "B1u (∥ c)", "relative_intensity": 53, "raman_active": false, "kinetic_energy": "K 78%, Br 19%", "motion": "stretches K–Br"}, {"frequency_cm-1": 148, "symmetry": "B2u (∥ b)", "relative_intensity": 37, "raman_active": false, "kinetic_energy": "K 81%, Br 19%", "motion": "stretches K–Br"}, {"frequency_cm-1": 170, "symmetry": "B2u (∥ b)", "relative_intensity": 0, "raman_active": false, "kinetic_energy": "K 71%, Br 29%", "motion": "stretches K–Br"}], "all_absorbing_lines_cm-1": [8, 40, 41, 42, 46, 56, 67, 71, 72, 80, 84, 89, 91, 92, 107, 108, 110, 114, 121, 125, 127, 128, 128, 136, 145, 148, 156, 170], "their_relative_intensities": [11, 6, 0, 13, 1, 1, 0, 1, 1, 3, 0, 8, 0, 0, 37, 30, 11, 69, 78, 16, 33, 54, 100, 0, 53, 37, 17, 0]}, "ground_state": {"method": "r²SCAN+rVV10", "program": "dft", "energy_above_hull_meV_per_atom": 30, "magnetic_order": "none"}, "notes_on_the_results": {"notes": ["The Born charges, as means over directions and each element's atoms, are 1.12 for K, 2.46 for Ba and −1.16 for Br.", "The polar mode at 8 cm⁻¹ is so soft that a small error in the forces would move it far.", "The lowest vibration at Γ, at 8 cm⁻¹, is too near zero to tell whether the crystal would distort."]}, "run_times": {"this_property": ["r²SCAN+rVV10 finite-difference Γ-point phonons with their ground state (22 atoms, 15 k-points): 57 min on 16 vCPUs (Intel Xeon).", "r²SCAN DFPT permittivity and Born charges with their ground state (22 atoms, 15 k-points, 192-point k-mesh for the field's response in a reduced basis): 6.8 min on 16 vCPUs (AMD EPYC).", "Together these used 17 vCPU-hours."]}}